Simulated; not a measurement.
{"formula": "Sc3Ni", "space_group": "Immm", "property": "electric field gradients and quadrupole couplings", "method": {"name": "r²SCAN", "program": "our DFT code", "known_error": "In our tests on 74 crystals, 83 quadrupole couplings of various elements lay typically 10% from the measured ones, and within 25% four times in five, though small ones can be far off."}, "notes": ["The gradients are for atoms at rest. Vzz is the tensor's principal value of largest size. A coupling is the size of eQVzz/h, for the isotope's tabulated quadrupole moment Q (Stone, IAEA, INDC(NDS)-0833, 2021). A site's number counts its element's sites in the structure's order.", "The gradient at Ni is less sure than the known error says. In our repeats of gradients over 0.3 × 10²¹ V/m² that passed our other checks, our DFT code's and VASP's sizes differed by over a quarter at 17 of 48 sites of Ni and 12 of 44 of Ir, against 4% of all others."], "caution": "Some of these results are doubtful; see the notes after them.", "values": {"sites": {"Sc1": {"Vzz_1e21_V_per_m2": -1.51, "asymmetry": 0.71, "Vzz_axis": "along b", "isotope": "45Sc", "quadrupole_coupling_size_MHz": 8.04, "highest_NQR_line_MHz": 1.63}, "Sc2": {"Vzz_1e21_V_per_m2": 3.68, "asymmetry": 0.2, "Vzz_axis": "along b", "isotope": "45Sc", "quadrupole_coupling_size_MHz": 19.6, "highest_NQR_line_MHz": 4.17}, "Ni": {"Vzz_1e21_V_per_m2": -5.32, "asymmetry": 0.71, "isotope": "61Ni", "quadrupole_coupling_size_MHz": 20.8, "highest_NQR_line_MHz": 11.3}}}, "structure": {"cell": {"a": 3.329, "b": 4.839, "c": 9.943}, "sites": [["Sc", "2a", 0, 0, 0], ["Sc", "4j", 0.5, 0, 0.2999], ["Ni", "2c", 0.5, 0.5, 0]], "relaxed_in": "r²SCAN", "starting_structure": "a calculated one from the Alexandria database"}, "ground_state": {"method": "r²SCAN", "program": "our DFT code", "energy_above_hull_meV_per_atom": 59, "magnetic_order": "none"}, "notes_on_the_results": {"notes": ["At Ni, a coarser mesh of k-points may change the gradient by up to a quarter, or by 0.04 × 10²¹ V/m² where it is small.", "The remaining notes are on the crystal's structure and ground state.", "The crystal lies 59 meV per atom above another structure of this formula, one built by analogy with a form of Y₃Ni, in space group Pnma."]}, "run_times": {"this_property": ["Our DFT code, r²SCAN single point with electric field gradients, 2 runs (4 atoms): 13 s (12,288 k-points) and 15 s (5,184 k-points) on 16 vCPUs."]}}